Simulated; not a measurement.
{"series": "Core levels after a step on α-cristobalite SiO₂(101) with 4.9 single silanols per nm²: first HfL₄ binds at O–H and loses L as HL; and in this step HCOOH replaces the grafted group's L with O₂CH, releasing HL", "what_changes": "the ligand L", "about": "These values are gathered from the members' own records, and the series may have further members that aren't given here. A pair of members is compared in the methods that have both. The methods disagree on it if two put it in opposite orders, each by more than any stated margin, and it's otherwise too close to tell if one is within that margin. Signs are counted likewise. A percentage is null where the mean size is within the margin. Agreement between methods doesn't show that they're right.", "quantities": [{"quantity": "Hf 4f7/2 binding energy from the clean face's vacuum level, in eV", "methods_and_checks": ["Plane-wave PAW DFT in VASP 6.6.1, as the difference of total energies with and without a core hole, corrected on a surface for the hole's periodic images. Each functional takes the same structure, which r²SCAN+rVV10 in our DFT code relaxed, mostly from a learned potential's proposal. Each element's binding energies are tied to one measured line, so the functionals' agreement on their size shows little, and it's their changes between members that test them. The runs have a frozen core, and on our test molecules r²SCAN's 2p shifts of Al, Si, P and S were on average 6 to 7% larger than all-electron PySCF's, by up to 0.6 eV, and some metals' were off by as large a share or more. A small shift whose initial- and final-state parts nearly cancel can be off by a larger one. A member with unlike atoms of an element gives the sort that its note names. Unless the quantity names an element, that atom can be of another element from one member to the next, as the one that binds comes first. Outside metals each face has its own zero, its vacuum level, so a change of binding energy between faces includes that of their potentials, and spectra wouldn't show it as it stands. Members can differ in their site and coverage, and their own records have the known errors."], "members": [{"member": "Cl", "note": "4f7/2 of Hf in CHCl2HfO2, bonded to 2 O and 2 Cl, and to 2 O of the surface; its sort is unchecked against measurements", "r²SCAN": 23.38, "HSE06": 23.41, "PBEsol": 22.95}, {"member": "NEtMe", "note": "4f7/2 of Hf in C7H17HfN2O2, bonded to 2 N and 2 O, and to 2 O of the surface; its sort is unchecked against measurements", "r²SCAN": 21.86, "HSE06": 21.88, "PBEsol": 21.51}], "agreement": {"margin": 0.1, "all methods": {"on_each_member's_sign": {"agree": 2, "disagree": 0}, "on_each_pair's_order": {"agree": 1, "disagree": 0}}, "HSE06 against r²SCAN": {"on_each_member's_sign": {"agree": 2, "disagree": 0}, "on_each_pair's_order": {"agree": 1, "disagree": 0}, "mean_difference": 0.025, "mean_absolute_difference_as_percent_of_the_mean_size": 0.1, "mean_absolute_difference_in_changes_between_members_as_percent_of_their_mean_size": 0.7}, "PBEsol against r²SCAN": {"on_each_member's_sign": {"agree": 2, "disagree": 0}, "on_each_pair's_order": {"agree": 1, "disagree": 0}, "mean_difference": -0.39, "mean_absolute_difference_as_percent_of_the_mean_size": 1.7, "mean_absolute_difference_in_changes_between_members_as_percent_of_their_mean_size": 5.3}}}, {"quantity": "O 1s binding energy from the clean face's vacuum level, in eV", "methods_and_checks": ["Plane-wave PAW DFT in VASP 6.6.1, as the difference of total energies with and without a core hole, corrected on a surface for the hole's periodic images. Each functional takes the same structure, which r²SCAN+rVV10 in our DFT code relaxed, mostly from a learned potential's proposal. Each element's binding energies are tied to one measured line, so the functionals' agreement on their size shows little, and it's their changes between members that test them. The runs have a frozen core, and on our test molecules r²SCAN's 2p shifts of Al, Si, P and S were on average 6 to 7% larger than all-electron PySCF's, by up to 0.6 eV, and some metals' were off by as large a share or more. A small shift whose initial- and final-state parts nearly cancel can be off by a larger one. A member with unlike atoms of an element gives the sort that its note names. Unless the quantity names an element, that atom can be of another element from one member to the next, as the one that binds comes first. Outside metals each face has its own zero, its vacuum level, so a change of binding energy between faces includes that of their potentials, and spectra wouldn't show it as it stands. Members can differ in their site and coverage, and their own records have the known errors."], "members": [{"member": "Cl", "note": "1s of O in CHCl2HfO2, bonded to C and Hf; its sort is unchecked against measurements", "r²SCAN": 538.53, "HSE06": 538.55, "PBEsol": 538.53}, {"member": "NEtMe", "note": "1s of O in C7H17HfN2O2, bonded to C and Hf; its own record has a doubt; its sort is unchecked against measurements. Its energy was slow to settle, probably as electrons drifted into a level that the hole pulls down, so every functional's value may include some or all of that transfer.", "HSE06": 538.52}]}, {"quantity": "C 1s binding energy from the clean face's vacuum level, in eV", "methods_and_checks": ["Plane-wave PAW DFT in VASP 6.6.1, as the difference of total energies with and without a core hole, corrected on a surface for the hole's periodic images. Each functional takes the same structure, which r²SCAN+rVV10 in our DFT code relaxed, mostly from a learned potential's proposal. Each element's binding energies are tied to one measured line, so the functionals' agreement on their size shows little, and it's their changes between members that test them. The runs have a frozen core, and on our test molecules r²SCAN's 2p shifts of Al, Si, P and S were on average 6 to 7% larger than all-electron PySCF's, by up to 0.6 eV, and some metals' were off by as large a share or more. A small shift whose initial- and final-state parts nearly cancel can be off by a larger one. A member with unlike atoms of an element gives the sort that its note names. Unless the quantity names an element, that atom can be of another element from one member to the next, as the one that binds comes first. Outside metals each face has its own zero, its vacuum level, so a change of binding energy between faces includes that of their potentials, and spectra wouldn't show it as it stands. Members can differ in their site and coverage, and their own records have the known errors."], "members": [{"member": "Cl", "note": "1s of C in CHCl2HfO2, bonded to H and 2 O; its own record has a doubt; its sort is unchecked against measurements. Its energy was slow to settle, probably as electrons drifted into a level that the hole pulls down, so every functional's value may include some or all of that transfer.", "HSE06": 295.41, "PBEsol": 294.87}, {"member": "NEtMe", "note": "1s of C in C7H17HfN2O2, bonded to 3 H and N; its sort is unchecked against measurements", "r²SCAN": 290.8, "HSE06": 290.83, "PBEsol": 290.74}]}, {"quantity": "shift from the substrate's own line, of a surface atom that the species has changed, in eV", "methods_and_checks": ["Plane-wave PAW DFT in VASP 6.6.1, as the difference of total energies with and without a core hole, corrected on a surface for the hole's periodic images. Each functional takes the same structure, which r²SCAN+rVV10 in our DFT code relaxed, mostly from a learned potential's proposal. Each element's binding energies are tied to one measured line, so the functionals' agreement on their size shows little, and it's their changes between members that test them. The runs have a frozen core, and on our test molecules r²SCAN's 2p shifts of Al, Si, P and S were on average 6 to 7% larger than all-electron PySCF's, by up to 0.6 eV, and some metals' were off by as large a share or more. A small shift whose initial- and final-state parts nearly cancel can be off by a larger one. A member with unlike atoms of an element gives the sort that its note names. Unless the quantity names an element, that atom can be of another element from one member to the next, as the one that binds comes first. Outside metals each face has its own zero, its vacuum level, so a change of binding energy between faces includes that of their potentials, and spectra wouldn't show it as it stands. Members can differ in their site and coverage, and their own records have the known errors."], "members": [{"member": "Cl", "note": "1s of surface O bonded to Si, and to Hf of the species; its sort is unchecked against measurements", "r²SCAN": -0.8, "HSE06": -0.8, "PBEsol": -0.74}, {"member": "NEtMe", "note": "1s of surface O bonded to Si, and to Hf of the species; its sort is unchecked against measurements", "r²SCAN": -1.19, "HSE06": -1.2, "PBEsol": -1.13}], "agreement": {"margin": 0.1, "all methods": {"on_each_member's_sign": {"agree": 2, "disagree": 0}, "on_each_pair's_order": {"agree": 1, "disagree": 0}}, "HSE06 against r²SCAN": {"on_each_member's_sign": {"agree": 2, "disagree": 0}, "on_each_pair's_order": {"agree": 1, "disagree": 0}, "mean_difference": -0.005, "mean_absolute_difference_as_percent_of_the_mean_size": 0.5, "mean_absolute_difference_in_changes_between_members_as_percent_of_their_mean_size": 2.6}, "PBEsol against r²SCAN": {"on_each_member's_sign": {"agree": 2, "disagree": 0}, "on_each_pair's_order": {"agree": 1, "disagree": 0}, "mean_difference": 0.06, "mean_absolute_difference_as_percent_of_the_mean_size": 6.0, "mean_absolute_difference_in_changes_between_members_as_percent_of_their_mean_size": 0.0}}}]}